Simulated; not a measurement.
{"formula": "ScNiPdGa", "space_group": "F-43m", "property": "Bader charges", "method": {"name": "r²SCAN, with Bader's analysis of the density", "program": "our DFT code", "known_error": "In our tests on over 100 crystals, our DFT code's and VASP's mean charges of an element differed by 0.01 e in the median, and by about 0.3 e at most, in perchlorates, where our DFT code's match a calculation with all the electrons."}, "notes": ["A Bader charge is not an oxidation state: in a salt it's usually smaller, and in an alloy it also counts how the atoms share the space.", "Our own script averages the atoms' charges, and gives any maximum of the density on a bond between two like atoms of a non-metal or metalloid to those atoms.", "Electrons between the atoms, as in an electride, count as an atom's unless the density has a maximum there."], "values": {"mean_charges_e": {"Sc": 1.58, "Ni": -0.6, "Pd": -1.04, "Ga": 0.06}, "mean_basin_volumes_Å3": {"Sc": 9.8, "Ni": 15.2, "Pd": 19.2, "Ga": 14.7}}, "structure": {"cell": {"a": 6.179}, "sites": [["Sc", "4a", 0, 0, 0], ["Ni", "4c", 0.25, 0.25, 0.25], ["Pd", "4d", 0.75, 0.75, 0.75], ["Ga", "4b", 0.5, 0.5, 0.5]], "relaxed_in": "r²SCAN", "starting_structure": "a calculated one from the Open Quantum Materials Database"}, "ground_state": {"method": "r²SCAN", "program": "our DFT code", "energy_above_hull_meV_per_atom": 49, "magnetic_order": "none"}, "run_times": {"this_property": ["Our DFT code, r²SCAN single point with Bader charges (4 atoms, 15×15×15 k-mesh): 16 s on 4 vCPUs (AMD EPYC)."]}}